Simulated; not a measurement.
{"formula": "Ca3Mn2O6", "space_group": "I4/mmm", "property": "electric field gradients and quadrupole couplings", "method": {"name": "r²SCAN+U (U = 1.7 eV on Mn)", "program": "dft", "known_error": "In our tests on 74 crystals, none a known magnet or with a U, 83 quadrupole couplings lay typically 10% from the measured ones, but small ones can be far off, and in four salts with nearly degenerate d orbitals Fe's Mössbauer splittings were mostly 1.6 to 3 times too large."}, "notes": ["The gradients are for atoms at rest. Vzz is the tensor's principal value of largest size. A coupling is the size of eQVzz/h, for the isotope's tabulated quadrupole moment Q (Stone, IAEA, INDC(NDS)-0833, 2021). A site's number counts its element's sites in the structure's order.", "The gradients are those of the magnetic state, whose order, uneven filling of the orbitals or slight distortion can give a site a gradient or an asymmetry that the structure's symmetry forbids. Where it makes a site's atoms differ, the largest is given. An NQR line leaves out the hyperfine field of that order, which would split it.", "The remaining notes are on the crystal's structure and ground state.", "In our tests on oxides, the gap in r²SCAN with a U missed measured ones by 0.5 eV on average, and was about as often too wide as too narrow.", "r²SCAN+U can choose the wrong magnetic order, or give one to a crystal that really has none."], "caution": "The crystal's structure or ground state is in some doubt; see the notes after the results.", "values": {"sites": {"Ca1": {"Vzz_1e21_V_per_m2": -2.1, "asymmetry": 0.0, "isotope": "43Ca", "quadrupole_coupling_size_MHz": 2.07, "highest_NQR_line_MHz": 0.445}, "Ca2": {"Vzz_1e21_V_per_m2": -2.84, "asymmetry": 0.0, "isotope": "43Ca", "quadrupole_coupling_size_MHz": 2.8, "highest_NQR_line_MHz": 0.601}, "Mn": {"Vzz_1e21_V_per_m2": -4.33, "asymmetry": 0.0, "Vzz_axis": "along c (towards a neighbouring O)", "isotope": "55Mn", "quadrupole_coupling_size_MHz": 34.5, "highest_NQR_line_MHz": 10.4}, "O1": {"Vzz_1e21_V_per_m2": 0.48, "asymmetry": 0.02, "isotope": "17O", "quadrupole_coupling_size_MHz": 0.296, "highest_NQR_line_MHz": 0.089}, "O2": {"Vzz_1e21_V_per_m2": 7.75, "asymmetry": 0.66, "isotope": "17O", "quadrupole_coupling_size_MHz": 4.8, "highest_NQR_line_MHz": 1.34}}}, "structure": {"cell": {"a": 3.733, "c": 19.165}, "sites": [["Ca", "2a", 0, 0, 0], ["Ca", "4e", 0, 0, 0.1854], ["Mn", "4e", 0, 0, 0.4056], ["O", "4e", 0, 0, 0.3014], ["O", "8g", 0, 0.5, 0.0809]], "relaxed_in": "r²SCAN+U (U = 1.7 eV on Mn)", "starting_structure": "a calculated one from the Alexandria database"}, "ground_state": {"method": "r²SCAN+U", "program": "dft", "energy_above_hull_meV_per_atom": 62, "magnetic_order": "antiferromagnetic"}, "notes_on_the_results": {"notes": ["By Löwdin's projections, Mn's d orbitals hold 5.11 electrons, and dxy + dx²−y² − (dxz + dyz)/2 − dz² is −0.46, with z along the axis of Vzz. These counts move charge from anions to cations, so they compare only between sites with like neighbours, and to about 0.03 electron. A positive imbalance makes Vzz more positive, but uneven p orbitals, which aren't counted, often outweigh it.", "The remaining notes are on the crystal's structure and ground state.", "Another structure of this formula, one built by analogy in space group R-3c, lies 52 meV per atom below the crystal.", "The electrons with a U may settle in several states, and this is the lowest that a search found in this cell."]}, "run_times": {"this_property": ["r²SCAN+U single point with electric field gradients (22 atoms, 189 k-points, spin-polarised): 18 s on 16 vCPUs (AMD EPYC).", "r²SCAN+U single point (22 atoms, 189 k-points, spin-polarised): 22 s on 16 vCPUs (AMD EPYC).", "Together these used 11 vCPU-minutes."]}}